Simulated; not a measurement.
{"formula": "Ba3In2Ge2", "space_group": "Immm", "property": "orbital make-up of the electronic states", "method": {"name": "r²SCAN, with Löwdin's projections of the states", "program": "our DFT code", "known_error": "In our tests on 61 crystals, our DFT code and VASP agreed within 0.05 eV on a centre and 1 point on a share nine times in ten, but another choice of orbitals often changes a share by 10 to 60% of itself, and typically moves a centre by 0.1 eV, or by 0.3 for an early metal's d and 0.7 for a metal's p."}, "notes": ["Our DFT code projects the states on free atoms' orbitals, made orthogonal by Löwdin's method, and our own script averages over energy, so counts and shares are approximate.", "A shell's centre is the mean energy of the middle 80% of its filled states, over all its element's atoms, and its marks are the means around their 10% and 90% points. Its count includes its share of the bonds, so a formally empty shell has one too.", "Energies are from the Fermi level, and states are counted down to −17 eV. A shell may have gaps between its marks, so its centre is a mean and needn't be a level. Weight in a distant band can pull a mark far out, and the centre too.", "Densities of states are of both spins, and are converged to about 5%, except beside narrow peaks and in dips. Those at the Fermi level are averaged over about 0.1 eV, so beside a steep edge they take in its tail.", "The rest of the states lies in shells that aren't named, such as most elements' outer s, or in no orbital, as between the atoms. Most metals' empty p shells aren't projected on, so their neighbours' counts and shares take in part of that weight.", "The empty d shell of Ba is projected on for the shares, and not for the counts.", "The d shell of Ba is wide enough to take in part of the neighbours' states, so its weight at the Fermi level can be too high.", "These states are calculated without spin–orbit coupling, which would split Ba 5p and In 5p."], "values": {"filled_shells": {"Ba 5p": {"electrons_per_atom": 6.0, "centre_eV": -14.04, "lower_mark_eV": -14.3, "upper_mark_eV": -13.8}, "In 5s": {"electrons_per_atom": 1.2, "centre_eV": -5.7, "lower_mark_eV": -8.6, "upper_mark_eV": -3.1}, "In 5p": {"electrons_per_atom": 2.5, "centre_eV": -2.42, "lower_mark_eV": -8.8, "upper_mark_eV": -0.4}, "Ge 4s": {"electrons_per_atom": 1.5, "centre_eV": -7.94, "lower_mark_eV": -8.8, "upper_mark_eV": -4.5}, "Ge 4p": {"electrons_per_atom": 3.7, "centre_eV": -1.66, "lower_mark_eV": -4.6, "upper_mark_eV": -0.7}}, "states_at_the_fermi_level_per_eV_per_atom": 0.36, "mean_states_per_eV_per_atom_in_ranges_from_the_fermi_level": {"−1.5 to 0 eV": 0.67, "−0.3 to 0 eV": 0.41, "0 to 0.3 eV": 0.33, "0 to 1.5 eV": 0.56}, "shares_at_the_fermi_level_percent": {"Ba 5d": 57, "In 5p": 21, "Ge 4p": 15, "In 5s": 3, "the rest": 4}, "states_at_the_fermi_level_per_eV_per_atom_of_its_element": {"Ba 5d": 0.49, "In 5s": 0.037, "In 5p": 0.26, "Ge 4s": 0.006, "Ge 4p": 0.19}}, "structure": {"cell": {"a": 4.515, "b": 5.177, "c": 20.756}, "sites": [["Ba", "2a", 0, 0, 0], ["Ba", "4j", 0.5, 0, 0.1854], ["In", "4i", 0, 0, 0.4324], ["Ge", "4j", 0.5, 0, 0.3574]], "relaxed_in": "r²SCAN", "starting_structure": "a calculated one from the Alexandria database"}, "ground_state": {"method": "r²SCAN", "program": "our DFT code", "energy_above_hull_meV_per_atom": 32, "magnetic_order": "none"}, "notes_on_the_results": {"notes": ["Within 1.5 eV of the Fermi level the density of states, per eV and atom and averaged over about 0.1 eV, is highest (1.18) at −1.00 eV. It stays above half of that from −2.08 to −0.78 eV, which reaches beyond those 1.5 eV. Within 1.5 eV of the Fermi level it is lowest (0.32) at +0.20 eV."]}, "run_times": {"this_property": ["Our DFT code, r²SCAN single point with density of states, 2 runs (7 atoms, 8×8×8 k-mesh, 15×15×15 k-mesh for the density of states): 49 to 54 s each on 16 vCPUs (AMD EPYC).", "Of these, the runs added for the analysis of the shells (methods run: r²SCAN) used 14 vCPU-minutes.", "Of these, the runs added for the analysis of the Fermi level (methods run: r²SCAN) used 13 vCPU-minutes.", "A calculation may also rest on runs that weren't added for it."]}}